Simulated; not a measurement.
{"film": "amorphous Ga–Zn oxide (Ga:Zn = 1:5)", "defect": "an oxygen vacancy", "method": "Plane-wave PAW DFT in VASP 6.6.1, with the potentials In_d, Ga_d_GW, Zn, O and H, at 450 eV, in a periodic amorphous cell of about 72 metal atoms, made self-consistent at the one k-point (¼, ¼, ¼). Each run begins with a rough one in PBEsol, which in a charged cell gives a BRMIX warning, as it starts from neutral atoms. Every run is a single point at a structure that r²SCAN relaxed in our DFT code, in a cell that a learned potential had quenched. A defect's structure is a minimum from a search about one site. It needn't be the lowest there, nor its charge the stable one. The cell has one defect for about 100 O, and a uniform background cancels any charge. Its O are matched to the perfect film's by the least movement, which also names any vacant site, and a distance from the defect is from the nearest of that site and its H. r²SCAN and LAK are meta-GGAs, and HSE06 is a screened hybrid. A shift is a core electron's binding energy, as XPS sees it, less its element's mean in the perfect cell. An initial-state shift has no hole, and is that of the depth of r²SCAN's 1s level, for the metals too. A shift with the hole comes from the cost in total energy of taking an electron from one atom's O 1s, In 3d, Ga 2p or Zn 2p shell and out of the cell, while the valence electrons relax, without spin, and the atoms and the other core electrons are held. That cost less the 1s level's depth is set against its mean over eight O, or two atoms of that metal, drawn at random from the perfect cell, and the difference is added to the initial-state shift. A defect's cell is aligned with the perfect one on the levels of the half of the atoms that lie furthest from the defect. The atoms described are any hydroxyl's O, the nearest metal to any H on metal and, where electrons are trapped, the nearby metal or pair of metals whose spheres gain most s electrons in r²SCAN. Beside an H, those must also match the metals that hold the electrons in our DFT code. If that leaves no O or no metal, the most changed one is added, which is that within 4 Å whose 1s level the defect moves most, up or down. In, Ga and Zn count as bonded to O within 2.65, 2.35 and 2.5 Å, and to H within 2.45, 2.2 and 2.25, and H to O within 1.3.", "film's_making": "The film is modelled by 7 cubic, periodic and stoichiometric cells of 150 atoms, with no surface and no hydrogen of their own. A learned potential cooled each from a melt, at 30 K/ps from 1,900 to 700 K, at no pressure. Most compositions were cooled more slowly, but those like this one then tend to crystallise. 1 more of this film's cells was dropped for beginning to crystallise. r²SCAN relaxed the cells to zero pressure, though a cube keeps a shear stress of about 1 GPa, and aged them: it put a vacancy (neutral, and +2) or a proton at each O, or a hydride beside each metal atom, relaxed, undid that and relaxed again, and kept any form that was over 0.04 eV lower with no O–O or metal–metal bond. A wider search can still find lower ones. A sputtered or ALD film isn't made so, and its structure may differ.", "known_errors": "An initial-state shift can have the wrong sign beside a defect: in our first 450 or so defects, r²SCAN's hole added 0.4 to 1.0 eV at a hydroxyl, and took 0.3 to 1.0 eV from a metal with trapped electrons, 0.2 ± 0.1 from a hydride's metal and 0.1 ± 0.2 from an O beside a vacancy. Beside a charged defect that was alone, with no free carriers, the shifts would be roughly 0.2 eV higher for each positive charge and lower for each negative one, which can be 100% of them, and that isn't added. The few drawn atoms leave the zero of the shifts with a hole unsure by about 0.04 eV, or 8% of a shift of 0.5 eV. In five defects' cells, a cutoff of 600 eV or four k-points moved r²SCAN's shifts by at most 0.01 eV, or 2% of their mean size. Between gases, such shifts were within about 5% of those of PySCF with all electrons, though each metal had only two or three gases. No larger cell was tried, and no second code has repeated a film.", "lab_check": "Against hydroxyls' measured O 1s shifts in eight crystalline hydroxides and oxyhydroxides, r²SCAN's were 14% (0.16 eV) off on average, mostly too small, which passes our bar of 25%. LAK's and HSE06's were 12% off. In amorphous InGaZnO₄, ZnGa₂O₄ and ZnAl₂O₄, seven separations of O 1s from a metal's line, less the same in that metal's own oxide, were 92% (0.23 eV) off in r²SCAN, which misses that bar, though the sources themselves scatter by 0.1 to 0.3 eV. The shifts of metal–metal bonds in GaSe and InSe had the right sign and were 33% too small, but are too few for a test. No shift at a vacancy or a hydride was checked.", "series": "XPS shifts: oxygen vacancies in amorphous Ga–Zn oxide (Ga:Zn = 1:5)", "cell": {"name": "cell 3, site 90", "atoms_with_no_defect": "Ga12 Zn60 O78", "side_Å": 12.41, "film's_density_g/cm³": 5.27}, "charge": "0", "metals_about_the_vacant_site_in_the_perfect_film": "Zn4", "atoms_within_4_Å_of_the_defect_or_described_below,_by_their_numbers_in_this_cell,_xyz_in_Å": "the vacant site: 0.00 0.00 0.00; Zn 45: 0.81 -0.24 -1.41; Zn 22: -1.49 -0.33 -0.85; Zn 38: 0.05 1.83 0.29; Zn 58: 0.28 -0.33 2.31; O 128: 1.87 1.46 -0.69; O 117: -2.46 1.09 0.02; O 109: -0.42 1.53 2.20; O 126: 2.10 -0.76 1.64; O 119: 2.38 -1.35 -1.17; O 141: -1.05 -1.77 2.32; Zn 44: 3.12 0.10 0.12; O 127: -2.24 -2.12 -0.54; O 79: -0.62 2.81 -1.29; Zn 13: 1.97 -2.42 0.46; Ga 0: -1.22 -2.86 0.84; O 124: 0.55 0.68 -3.29; O 85: 0.42 -3.49 0.39; Zn 39: 1.28 2.36 -2.37; O 116: -2.34 -0.39 -2.78; O 107: 1.17 3.41 1.12; Zn 55: -2.55 2.66 -1.08", "about_this_form": ["In r²SCAN this form's highest filled level lies 0.3 to 0.7 eV under the conduction edge. "], "atoms": [{"line": "O 1s of atom 141", "is": "the most changed O within 4 Å", "neighbours_(and_how_many_O_each_metal_has)": "Ga at 1.85 Å (4 O), Zn at 1.93 Å (4 O), Zn at 1.96 Å (4 O)", "from_the_defect_Å": 3.1, "in_the_perfect_film": "Ga at 1.89 Å (4 O), Zn at 1.96 Å (4 O), Zn at 2.08 Å (5 O), Zn at 2.23 Å (4 O)", "moved_from_there_Å": 0.44, "initial-state_shift_in_r²SCAN_eV": -0.1, "of_which_the_change_from_the_perfect_film_eV": -0.57, "shift_with_the_hole_eV": {"r²SCAN": -0.14, "LAK": -0.12, "HSE06": -0.16}}, {"line": "Zn 2p of atom 45", "is": "a metal with a share of the trapped electrons", "neighbours": "O at 1.94, 2.10 and 2.13 Å; nearest metal Zn at 2.38 Å", "from_the_defect_Å": 1.65, "in_the_perfect_film": "O at 1.89, 1.93, 1.95 and 2.11 Å; nearest metal Zn at 2.66 Å", "moved_from_there_Å": 0.43, "s_electrons_gained_in_r²SCAN": 0.1, "initial-state_shift_in_r²SCAN_eV": 0.52, "of_which_the_change_from_the_perfect_film_eV": 0.52, "shift_with_the_hole_eV": {"r²SCAN": -0.31, "LAK": -0.32, "HSE06": -0.41}}, {"line": "Zn 2p of atom 22", "is": "a metal with a share of the trapped electrons", "neighbours": "O at 1.92, 1.97 and 2.11 Å; nearest metal Zn at 2.38 Å", "from_the_defect_Å": 1.75, "in_the_perfect_film": "O at 1.91, 1.93, 1.96 and 2.00 Å; nearest metal Zn at 2.91 Å", "moved_from_there_Å": 0.28, "s_electrons_gained_in_r²SCAN": 0.08, "initial-state_shift_in_r²SCAN_eV": 0.23, "of_which_the_change_from_the_perfect_film_eV": 0.44, "shift_with_the_hole_eV": {"r²SCAN": -0.63, "LAK": -0.67, "HSE06": -0.73}}], "other_atoms_within_4_Å": {"columns": "the atom (and its neighbours), its distance from the defect in Å, its initial-state shift in r²SCAN, and the change in that from the perfect film, in eV", "rows": ["Zn 38 (4 O, was 5 O) 1.86 0.16 0.34", "Zn 58 (4 O, was 5 O) 2.35 0.14 0.26", "O 128 (Zn5) 2.47 -0.23 0.04", "O 117 (Zn3, was Zn4) 2.69 -0.14 -0.30", "O 109 (GaZn3) 2.72 0.16 0.21", "O 126 (Zn4) 2.77 0.01 0.15", "O 119 (GaZn3) 2.98 -0.35 0.03", "Zn 44 (5 O) 3.12 -0.28 -0.08", "O 127 (GaZn3) 3.14 -0.34 -0.30", "O 79 (GaZn3) 3.15 -0.10 -0.32", "Zn 13 (4 O) 3.16 -0.64 0.06", "Ga 0 (4 O) 3.22 -0.66 -0.32", "O 124 (GaZn3) 3.40 -0.13 -0.35", "O 85 (GaZn2) 3.54 -0.45 -0.10", "Zn 39 (5 O) 3.58 -0.15 -0.32", "O 116 (GaZn3) 3.65 -0.10 -0.36", "O 107 (GaZn3) 3.77 -0.08 -0.26", "Zn 55 (4 O) 3.85 -0.33 -0.25"]}, "initial-state_shifts_in_r²SCAN_of_the_cell's_77_O": {"mean_change_from_the_perfect_film_of_the_12_within_4_Å_eV": -0.18, "greatest_eV": {"here": 0.96, "at_the_same_sites_in_the_perfect_film": 0.77}, "number_over_+0.8_eV": {"here": 1, "at_the_same_sites_in_the_perfect_film": 0}}, "mean_seconds_for_one_hole_on_16_vCPUs,_with_the_last_two_starting_from_r²SCAN's_orbitals": {"the start in PBEsol": 224, "r²SCAN": 236, "LAK": 382, "HSE06": 2511}, "run_times": ["r²SCAN ground state, with core levels and field gradients, in VASP, 2 runs (149 to 150 atoms): 329 to 377 s each on 16 vCPUs (AMD EPYC).", "single points with a core hole in r²SCAN, then LAK, then HSE06, in VASP, 3 runs (149 atoms): 2,761 to 3,728 s each on 16 vCPUs (AMD EPYC).", "LAK ground state, with core levels and field gradients, in VASP (149 atoms): 752 s on 16 vCPUs (AMD EPYC).", "HSE06 ground state, with core levels and field gradients, in VASP (149 atoms): 2,302 s on 16 vCPUs (AMD EPYC)."]}